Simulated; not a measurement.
{"material": "amorphous La₀.₉Hf₀.₁O₁.₁₃N₀.₂₈ on 4H-SiC", "family": "amorphous insulators on GaN and silicon carbide", "design": {"channel": "4H-SiC", "host": "La", "guest": "Hf", "share": 0.1, "nitrogen": 0.2}, "what": "one periodic stack of amorphous La₀.₉Hf₀.₁O₁.₁₃N₀.₂₈ and 4H-SiC(0001), with two interfaces", "formula": "Hf4La33C120H24N13O50Si120", "method": "Quenched from the melt with the learned potential PET-MAD, and partly relaxed in r²SCAN with the channel's inner planes held. The barriers use this stack's line-up, HSE06 edges for the channel, and dielectric-dependent PBE0 edges for the vibrating glass. The channel is two mirrored halves, whose backs are capped with hydrogen and face each other across a gap.", "check_against_measurements": {"summary": "Barriers for holes were compared with 18 photoemission values from three groups, mostly of simple oxides on GaN. A change of insulator within one group's values was 0.63 eV off, against 1.03 eV for predicting no change, but among the metal oxides alone it was hardly better than predicting no change. Barriers for electrons failed the same check (1.6 eV off, no better than no change), and oxynitrides, the interface's own dipole and the other properties are unchecked.", "properties": {"barrier for holes": {"bar": "missed, with an error in a change of 0.63 eV, where 0.5 was allowed and predicting no change gives 1.03", "least_change_taken_as_resolved": "0.65 eV"}}, "failed": {"barrier for electrons": "an error in a change of 1.63 eV, against a bar of 0.50 and 1.60 for predicting no change"}}, "known_limit": "Against 12 measured cases on GaN and SiC, ten of this method's conduction edges were within about 0.8 eV, as often high as low. MgO's was about 3 eV too low, and that of an oxide of Al and Ti 1.5 eV too high. So a change in the barrier for electrons between insulators was no better than predicting none.", "caveats": ["By our own rule, a cell is partly crystallised if its cations' strongest Bragg peak is over half a perfect crystal's. Glassy ones have 0.15 to 0.4 of it, and some lie between.", "The hybrid's gaps of these glasses can miss those of real films by about 2 eV either way. Silica's is 9.9 eV against a measured 8.9 (Afanas'ev and Stesmans, 2000), and MgO's barriers on GaN are 2.3 eV for holes and 0.1 for electrons, against a measured 1.2 and 2.8 (Supardan and colleagues, 2019)."], "quench_ps": 13.8, "partly_crystallised": false, "strongest_bragg_peak_of_the_cations": 0.304, "barriers_ev": {"electrons": 0.506, "holes": -0.054}, "r2scan_gap_at_one_k_point_ev": 0.273, "largest_force_left_ev_angstrom": 0.301, "structure_from_learned_potential": {"lattice_angstrom": [[9.228, 5.328, 0.0], [-9.228, 5.328, 0.0], [0.0, 0.0, 47.298]], "sites_fractional": [["Si", 0.9946, 0.4933, 0.5828], ["Si", 0.1634, 0.8335, 0.58], ["Si", 0.9968, 0.9982, 0.5819], ["Si", 0.171, 0.3329, 0.5811], ["Si", 0.3307, 0.6636, 0.5824], ["Si", 0.331, 0.1635, 0.5726], ["Si", 0.497, 0.4992, 0.5821], ["Si", 0.6657, 0.8323, 0.5758], ["Si", 0.4974, 0.9965, 0.5781], ["Si", 0.6623, 0.3314, 0.5788], ["Si", 0.8362, 0.6702, 0.5808], ["Si", 0.8243, 0.1559, 0.5813], ["C", 0.1634, 0.664, 0.5682], ["C", 0.3312, 0.9961, 0.5649], ["C", 0.1635, 0.1645, 0.566], ["C", 0.3335, 0.5004, 0.567], ["C", 0.4963, 0.8296, 0.566], ["C", 0.4981, 0.3345, 0.5657], ["C", 0.6651, 0.6628, 0.567], ["C", 0.8331, 0.9981, 0.5655], ["C", 0.6637, 0.1654, 0.5658], ["C", 0.831, 0.499, 0.5674], ["C", 0.9992, 0.8342, 0.5662], ["C", 0.9979, 0.3276, 0.5684], ["Si", 0.1655, 0.6653, 0.5274], ["Si", 0.3327, 0.9989, 0.5252], ["Si", 0.1652, 0.1662, 0.5259], ["Si", 0.3332, 0.5004, 0.527], ["Si", 0.4993, 0.8322, 0.526], ["Si", 0.5, 0.3344, 0.5256], ["Si", 0.6664, 0.6659, 0.5265], ["Si", 0.8338, 1.0, 0.526], ["Si", 0.667, 0.1669, 0.5261], ["Si", 0.8337, 0.5002, 0.5269], ["Si", 0.9996, 0.8333, 0.5266], ["Si", 0.9997, 0.3326, 0.5275], ["C", 0.1667, 0.5, 0.513], ["C", 0.3333, 0.8333, 0.513], ["C", 0.1667, 1.0, 0.513], ["C", 0.3333, 0.3333, 0.513], ["C", 0.5, 0.6667, 0.513], ["C", 0.5, 0.1667, 0.513], ["C", 0.6667, 0.5, 0.513], ["C", 0.8333, 0.8333, 0.513], ["C", 0.6667, 1.0, 0.513], ["C", 0.8333, 0.3333, 0.513], ["C", 0.0, 0.6667, 0.513], ["C", 0.0, 0.1667, 0.513], ["Si", 0.1667, 0.5, 0.4729], ["Si", 0.3333, 0.8333, 0.4729], ["Si", 0.1667, 1.0, 0.4729], ["Si", 0.3333, 0.3333, 0.4729], ["Si", 0.5, 0.6667, 0.4729], ["Si", 0.5, 0.1667, 0.4729], ["Si", 0.6667, 0.5, 0.4729], ["Si", 0.8333, 0.8333, 0.4729], ["Si", 0.6667, 1.0, 0.4729], ["Si", 0.8333, 0.3333, 0.4729], ["Si", 0.0, 0.6667, 0.4729], ["Si", 0.0, 0.1667, 0.4729], ["C", 0.1667, 0.6667, 0.4596], ["C", 0.3333, 0.0, 0.4596], ["C", 0.1667, 0.1667, 0.4596], ["C", 0.3333, 0.5, 0.4596], ["C", 0.5, 0.8333, 0.4596], ["C", 0.5, 0.3333, 0.4596], ["C", 0.6667, 0.6667, 0.4596], ["C", 0.8333, 0.0, 0.4596], ["C", 0.6667, 0.1667, 0.4596], ["C", 0.8333, 0.5, 0.4596], ["C", 0.0, 0.8333, 0.4596], ["C", 0.0, 0.3333, 0.4596], ["Si", 0.1667, 0.6667, 0.4197], ["Si", 0.3333, 0.0, 0.4197], ["Si", 0.1667, 0.1667, 0.4197], ["Si", 0.3333, 0.5, 0.4197], ["Si", 0.5, 0.8333, 0.4197], ["Si", 0.5, 0.3333, 0.4197], ["Si", 0.6667, 0.6667, 0.4197], ["Si", 0.8333, 0.0, 0.4197], ["Si", 0.6667, 0.1667, 0.4197], ["Si", 0.8333, 0.5, 0.4197], ["Si", 0.0, 0.8333, 0.4197], ["Si", 0.0, 0.3333, 0.4197], ["C", 1.0, 0.5, 0.4065], ["C", 0.1667, 0.8333, 0.4065], ["C", 0.0, 0.0, 0.4065], ["C", 0.1667, 0.3333, 0.4065], ["C", 0.3333, 0.6667, 0.4065], ["C", 0.3333, 0.1667, 0.4065], ["C", 0.5, 0.5, 0.4065], ["C", 0.6667, 0.8333, 0.4065], ["C", 0.5, 1.0, 0.4065], ["C", 0.6667, 0.3333, 0.4065], ["C", 0.8333, 0.6667, 0.4065], ["C", 0.8333, 0.1667, 0.4065], ["Si", 1.0, 0.5, 0.3665], ["Si", 0.1667, 0.8333, 0.3665], ["Si", 0.0, 0.0, 0.3665], ["Si", 0.1667, 0.3333, 0.3665], ["Si", 0.3333, 0.6667, 0.3665], ["Si", 0.3333, 0.1667, 0.3665], ["Si", 0.5, 0.5, 0.3665], ["Si", 0.6667, 0.8333, 0.3665], ["Si", 0.5, 1.0, 0.3665], ["Si", 0.6667, 0.3333, 0.3665], ["Si", 0.8333, 0.6667, 0.3665], ["Si", 0.8333, 0.1667, 0.3665], ["C", 0.1667, 0.6667, 0.3531], ["C", 0.3333, 0.0, 0.3531], ["C", 0.1667, 0.1667, 0.3531], ["C", 0.3333, 0.5, 0.3531], ["C", 0.5, 0.8333, 0.3531], ["C", 0.5, 0.3333, 0.3531], ["C", 0.6667, 0.6667, 0.3531], ["C", 0.8333, 0.0, 0.3531], ["C", 0.6667, 0.1667, 0.3531], ["C", 0.8333, 0.5, 0.3531], ["C", 0.0, 0.8333, 0.3531], ["C", 0.0, 0.3333, 0.3531], ["H", 0.1667, 0.6667, 0.3305], ["H", 0.3333, 0.0, 0.3305], ["H", 0.1667, 0.1667, 0.3305], ["H", 0.3333, 0.5, 0.3305], ["H", 0.5, 0.8333, 0.3305], ["H", 0.5, 0.3333, 0.3305], ["H", 0.6667, 0.6667, 0.3305], ["H", 0.8333, 0.0, 0.3305], ["H", 0.6667, 0.1667, 0.3305], ["H", 0.8333, 0.5, 0.3305], ["H", 0.0, 0.8333, 0.3305], ["H", 0.0, 0.3333, 0.3305], ["Si", 0.0051, 0.5126, 0.9993], ["Si", 0.1769, 0.8419, 0.9999], ["Si", 0.0025, 0.0018, 0.9979], ["Si", 0.1665, 0.3397, 0.9949], ["Si", 0.336, 0.677, 0.0001], ["Si", 0.3362, 0.1743, 0.9993], ["Si", 0.5019, 0.5028, 0.9992], ["Si", 0.6667, 0.8331, 0.9992], ["Si", 0.5037, 0.0018, 0.0062], ["Si", 0.6687, 0.3318, 0.9963], ["Si", 0.8312, 0.667, 0.999], ["Si", 0.8338, 0.1649, 0.9989], ["C", 0.1704, 0.6738, 0.014], ["C", 0.3375, 0.008, 0.0143], ["C", 0.167, 0.1714, 0.0114], ["C", 0.3337, 0.5042, 0.0114], ["C", 0.5041, 0.835, 0.0147], ["C", 0.5044, 0.3368, 0.0123], ["C", 0.6673, 0.6685, 0.0131], ["C", 0.8353, 0.0, 0.0123], ["C", 0.672, 0.1707, 0.0134], ["C", 0.8324, 0.501, 0.0121], ["C", 0.0028, 0.8349, 0.0117], ["C", 0.0001, 0.3377, 0.011], ["Si", 0.1668, 0.6675, 0.0534], ["Si", 0.3337, 0.0014, 0.054], ["Si", 0.1665, 0.1681, 0.0521], ["Si", 0.3326, 0.4999, 0.0522], ["Si", 0.5008, 0.8331, 0.0542], ["Si", 0.5012, 0.3342, 0.0525], ["Si", 0.6668, 0.6668, 0.053], ["Si", 0.8341, 0.0001, 0.0527], ["Si", 0.6681, 0.1681, 0.0535], ["Si", 0.8325, 0.4998, 0.0525], ["Si", 0.0003, 0.8334, 0.0525], ["Si", 0.0005, 0.3341, 0.052], ["C", 0.1667, 0.5, 0.0664], ["C", 0.3333, 0.8333, 0.0664], ["C", 0.1667, 1.0, 0.0664], ["C", 0.3333, 0.3333, 0.0664], ["C", 0.5, 0.6667, 0.0664], ["C", 0.5, 0.1667, 0.0664], ["C", 0.6667, 0.5, 0.0664], ["C", 0.8333, 0.8333, 0.0664], ["C", 0.6667, 1.0, 0.0664], ["C", 0.8333, 0.3333, 0.0664], ["C", 0.0, 0.6667, 0.0664], ["C", 0.0, 0.1667, 0.0664], ["Si", 0.1667, 0.5, 0.1065], ["Si", 0.3333, 0.8333, 0.1065], ["Si", 0.1667, 1.0, 0.1065], ["Si", 0.3333, 0.3333, 0.1065], ["Si", 0.5, 0.6667, 0.1065], ["Si", 0.5, 0.1667, 0.1065], ["Si", 0.6667, 0.5, 0.1065], ["Si", 0.8333, 0.8333, 0.1065], ["Si", 0.6667, 1.0, 0.1065], ["Si", 0.8333, 0.3333, 0.1065], ["Si", 0.0, 0.6667, 0.1065], ["Si", 0.0, 0.1667, 0.1065], ["C", 0.1667, 0.6667, 0.1198], ["C", 0.3333, 0.0, 0.1198], ["C", 0.1667, 0.1667, 0.1198], ["C", 0.3333, 0.5, 0.1198], ["C", 0.5, 0.8333, 0.1198], ["C", 0.5, 0.3333, 0.1198], ["C", 0.6667, 0.6667, 0.1198], ["C", 0.8333, 0.0, 0.1198], ["C", 0.6667, 0.1667, 0.1198], ["C", 0.8333, 0.5, 0.1198], ["C", 0.0, 0.8333, 0.1198], ["C", 0.0, 0.3333, 0.1198], ["Si", 0.1667, 0.6667, 0.1597], ["Si", 0.3333, 0.0, 0.1597], ["Si", 0.1667, 0.1667, 0.1597], ["Si", 0.3333, 0.5, 0.1597], ["Si", 0.5, 0.8333, 0.1597], ["Si", 0.5, 0.3333, 0.1597], ["Si", 0.6667, 0.6667, 0.1597], ["Si", 0.8333, 0.0, 0.1597], ["Si", 0.6667, 0.1667, 0.1597], ["Si", 0.8333, 0.5, 0.1597], ["Si", 0.0, 0.8333, 0.1597], ["Si", 0.0, 0.3333, 0.1597], ["C", 1.0, 0.5, 0.1729], ["C", 0.1667, 0.8333, 0.1729], ["C", 0.0, 0.0, 0.1729], ["C", 0.1667, 0.3333, 0.1729], ["C", 0.3333, 0.6667, 0.1729], ["C", 0.3333, 0.1667, 0.1729], ["C", 0.5, 0.5, 0.1729], ["C", 0.6667, 0.8333, 0.1729], ["C", 0.5, 1.0, 0.1729], ["C", 0.6667, 0.3333, 0.1729], ["C", 0.8333, 0.6667, 0.1729], ["C", 0.8333, 0.1667, 0.1729], ["Si", 1.0, 0.5, 0.2129], ["Si", 0.1667, 0.8333, 0.2129], ["Si", 0.0, 0.0, 0.2129], ["Si", 0.1667, 0.3333, 0.2129], ["Si", 0.3333, 0.6667, 0.2129], ["Si", 0.3333, 0.1667, 0.2129], ["Si", 0.5, 0.5, 0.2129], ["Si", 0.6667, 0.8333, 0.2129], ["Si", 0.5, 1.0, 0.2129], ["Si", 0.6667, 0.3333, 0.2129], ["Si", 0.8333, 0.6667, 0.2129], ["Si", 0.8333, 0.1667, 0.2129], ["C", 0.1667, 0.6667, 0.2263], ["C", 0.3333, 0.0, 0.2263], ["C", 0.1667, 0.1667, 0.2263], ["C", 0.3333, 0.5, 0.2263], ["C", 0.5, 0.8333, 0.2263], ["C", 0.5, 0.3333, 0.2263], ["C", 0.6667, 0.6667, 0.2263], ["C", 0.8333, 0.0, 0.2263], ["C", 0.6667, 0.1667, 0.2263], ["C", 0.8333, 0.5, 0.2263], ["C", 0.0, 0.8333, 0.2263], ["C", 0.0, 0.3333, 0.2263], ["H", 0.1667, 0.6667, 0.2489], ["H", 0.3333, 0.0, 0.2489], ["H", 0.1667, 0.1667, 0.2489], ["H", 0.3333, 0.5, 0.2489], ["H", 0.5, 0.8333, 0.2489], ["H", 0.5, 0.3333, 0.2489], ["H", 0.6667, 0.6667, 0.2489], ["H", 0.8333, 0.0, 0.2489], ["H", 0.6667, 0.1667, 0.2489], ["H", 0.8333, 0.5, 0.2489], ["H", 0.0, 0.8333, 0.2489], ["H", 0.0, 0.3333, 0.2489], ["La", 0.1768, 0.1603, 0.9296], ["O", 0.7565, 0.1481, 0.8014], ["O", 0.9854, 0.9642, 0.8032], ["La", 0.0076, 0.9572, 0.8564], ["O", 0.9983, 0.3792, 0.7368], ["La", 0.3389, 0.8748, 0.8836], ["La", 0.5053, 0.8424, 0.7209], ["O", 0.4771, 0.2904, 0.8107], ["O", 0.5072, 0.5051, 0.9645], ["O", 0.1102, 0.792, 0.851], ["N", 0.1959, 0.1947, 0.8475], ["O", 0.1678, 0.0276, 0.6693], ["O", 0.6387, 0.6459, 0.7832], ["La", 0.3236, 0.8348, 0.6528], ["O", 0.5935, 0.9843, 0.9061], ["N", 0.1535, 0.4336, 0.684], ["La", 0.9819, 0.4034, 0.789], ["N", 0.5145, 0.7941, 0.6718], ["La", 0.0212, 0.771, 0.9357], ["O", 0.173, 0.8579, 0.6141], ["La", 0.79, 0.9693, 0.9299], ["O", 0.1806, 0.3594, 0.7775], ["O", 0.1715, 0.181, 0.7245], ["La", 0.171, 0.394, 0.8646], ["O", 0.0176, 0.5444, 0.9652], ["Hf", 0.6524, 0.4879, 0.8024], ["O", 0.4596, 0.4521, 0.8976], ["O", 0.3706, 0.6069, 0.8311], ["O", 0.3168, 0.6315, 0.8906], ["O", 0.2933, 0.855, 0.7055], ["La", 0.0674, 0.6331, 0.7137], ["La", 0.6901, 0.5701, 0.7305], ["O", 0.2732, 0.9841, 0.7874], ["O", 0.4985, 0.8635, 0.7816], ["O", 0.6534, 0.54, 0.8449], ["O", 0.799, 0.2992, 0.6621], ["N", 0.163, 0.3469, 0.9585], ["O", 0.4836, 0.9897, 0.6122], ["La", 0.3544, 0.5595, 0.9364], ["La", 0.2999, 0.8002, 0.8168], ["O", 0.8214, 0.664, 0.9641], ["La", 0.0257, 0.7803, 0.7824], ["O", 0.7505, 0.9141, 0.7396], ["La", 0.5473, 0.6686, 0.8629], ["La", 0.9294, 0.3563, 0.9354], ["O", 0.3407, 0.1722, 0.9647], ["O", 0.6544, 0.3973, 0.7636], ["La", 0.4513, 0.2513, 0.8641], ["La", 0.3781, 0.5936, 0.7787], ["O", 0.9775, 0.4763, 0.6166], ["La", 0.3551, 0.2237, 0.6386], ["Hf", 0.6381, 0.1616, 0.6369], ["N", 0.6652, 0.3102, 0.9599], ["La", 0.7812, 0.2563, 0.7109], ["N", 0.1531, 0.647, 0.7796], ["La", 0.7464, 0.9242, 0.7905], ["La", 0.218, 0.1779, 0.798], ["La", 0.3833, 0.5443, 0.6612], ["La", 0.7139, 0.1144, 0.8573], ["Hf", 0.0299, 0.871, 0.6438], ["O", 0.4295, 0.3582, 0.676], ["O", 0.956, 0.9149, 0.9058], ["O", 0.8956, 0.555, 0.9101], ["O", 0.0575, 0.7032, 0.6645], ["O", 0.9998, 0.9946, 0.9628], ["O", 0.8546, 0.8006, 0.67], ["O", 0.3476, 0.7116, 0.9665], ["N", 0.7894, 0.1201, 0.6162], ["N", 0.3311, 0.0679, 0.9059], ["La", 0.7299, 0.892, 0.6446], ["O", 0.9923, 0.407, 0.8415], ["O", 0.3393, 0.6688, 0.6164], ["La", 0.8854, 0.5377, 0.8593], ["O", 0.848, 0.6869, 0.615], ["O", 0.1946, 0.3305, 0.615], ["O", 0.6366, 0.3181, 0.6138], ["O", 0.747, 0.8988, 0.8478], ["La", 0.4722, 0.0632, 0.9447], ["La", 0.9485, 0.9748, 0.7104], ["N", 0.8106, 0.4868, 0.7041], ["O", 0.9418, 0.7561, 0.7369], ["O", 0.6939, 0.3107, 0.8732], ["O", 0.8191, 0.148, 0.964], ["N", 0.3865, 0.5668, 0.7292], ["O", 0.2083, 0.868, 0.966], ["O", 0.4981, 0.4887, 0.616], ["O", 0.5536, 0.1007, 0.7328], ["Hf", 0.1856, 0.3798, 0.7238], ["O", 0.8564, 0.0786, 0.6793], ["La", 0.8214, 0.5255, 0.6532], ["La", 0.6524, 0.4761, 0.9313], ["La", 0.5365, 0.1212, 0.7832], ["N", 0.4695, 0.1016, 0.6636], ["O", 0.6553, 0.8271, 0.9649], ["O", 0.8609, 0.5481, 0.8069], ["La", 0.0023, 0.278, 0.6466], ["La", 0.3573, 0.1032, 0.7066], ["N", 0.4719, 0.015, 0.8454], ["O", 0.0029, 0.236, 0.9014], ["N", 0.9972, 0.0025, 0.6173]]}, "structure_after_r2scan": {"lattice_angstrom": [[9.228, 5.328, 0.0], [-9.228, 5.328, 0.0], [0.0, 0.0, 47.298]], "sites_fractional": [["Si", 0.9953, 0.4928, 0.583], ["Si", 0.1637, 0.8327, 0.5803], ["Si", 0.9988, 0.9981, 0.5824], ["Si", 0.1725, 0.3346, 0.5809], ["Si", 0.3312, 0.6638, 0.5821], ["Si", 0.331, 0.1635, 0.5702], ["Si", 0.4966, 0.4991, 0.5818], ["Si", 0.6666, 0.8336, 0.5719], ["Si", 0.4983, 0.9985, 0.5785], ["Si", 0.6637, 0.3319, 0.5793], ["Si", 0.8383, 0.6699, 0.5814], ["Si", 0.8234, 0.1548, 0.5819], ["C", 0.1641, 0.6641, 0.5682], ["C", 0.3314, 0.9962, 0.565], ["C", 0.1643, 0.1648, 0.5662], ["C", 0.3342, 0.5013, 0.5667], ["C", 0.4972, 0.831, 0.566], ["C", 0.4986, 0.334, 0.566], ["C", 0.6663, 0.6642, 0.5676], ["C", 0.8349, 0.9986, 0.5655], ["C", 0.6645, 0.1662, 0.566], ["C", 0.8315, 0.4992, 0.5676], ["C", 0.9999, 0.8339, 0.5664], ["C", 0.9982, 0.327, 0.5685], ["Si", 0.1651, 0.6648, 0.5276], ["Si", 0.3327, 0.9987, 0.525], ["Si", 0.1651, 0.166, 0.5257], ["Si", 0.333, 0.5005, 0.5269], ["Si", 0.4991, 0.8327, 0.5256], ["Si", 0.5, 0.3342, 0.5254], ["Si", 0.6666, 0.666, 0.5261], ["Si", 0.8347, 0.0003, 0.5257], ["Si", 0.6673, 0.1673, 0.5264], ["Si", 0.8342, 0.5001, 0.5272], ["Si", 0.9997, 0.8329, 0.5268], ["Si", 0.9996, 0.3325, 0.5278], ["C", 0.1667, 0.5, 0.513], ["C", 0.3333, 0.8333, 0.513], ["C", 0.1667, 1.0, 0.513], ["C", 0.3333, 0.3333, 0.513], ["C", 0.5, 0.6667, 0.513], ["C", 0.5, 0.1667, 0.513], ["C", 0.6667, 0.5, 0.513], ["C", 0.8333, 0.8333, 0.513], ["C", 0.6667, 1.0, 0.513], ["C", 0.8333, 0.3333, 0.513], ["C", 0.0, 0.6667, 0.513], ["C", 0.0, 0.1667, 0.513], ["Si", 0.1667, 0.5, 0.4729], ["Si", 0.3333, 0.8333, 0.4729], ["Si", 0.1667, 1.0, 0.4729], ["Si", 0.3333, 0.3333, 0.4729], ["Si", 0.5, 0.6667, 0.4729], ["Si", 0.5, 0.1667, 0.4729], ["Si", 0.6667, 0.5, 0.4729], ["Si", 0.8333, 0.8333, 0.4729], ["Si", 0.6667, 1.0, 0.4729], ["Si", 0.8333, 0.3333, 0.4729], ["Si", 0.0, 0.6667, 0.4729], ["Si", 0.0, 0.1667, 0.4729], ["C", 0.1667, 0.6667, 0.4596], ["C", 0.3333, 0.0, 0.4596], ["C", 0.1667, 0.1667, 0.4596], ["C", 0.3333, 0.5, 0.4596], ["C", 0.5, 0.8333, 0.4596], ["C", 0.5, 0.3333, 0.4596], ["C", 0.6667, 0.6667, 0.4596], ["C", 0.8333, 0.0, 0.4596], ["C", 0.6667, 0.1667, 0.4596], ["C", 0.8333, 0.5, 0.4596], ["C", 0.0, 0.8333, 0.4596], ["C", 0.0, 0.3333, 0.4596], ["Si", 0.1667, 0.6667, 0.4197], ["Si", 0.3333, 0.0, 0.4197], ["Si", 0.1667, 0.1667, 0.4197], ["Si", 0.3333, 0.5, 0.4197], ["Si", 0.5, 0.8333, 0.4197], ["Si", 0.5, 0.3333, 0.4197], ["Si", 0.6667, 0.6667, 0.4197], ["Si", 0.8333, 0.0, 0.4197], ["Si", 0.6667, 0.1667, 0.4197], ["Si", 0.8333, 0.5, 0.4197], ["Si", 0.0, 0.8333, 0.4197], ["Si", 0.0, 0.3333, 0.4197], ["C", 1.0, 0.5, 0.4065], ["C", 0.1667, 0.8333, 0.4065], ["C", 0.0, 0.0, 0.4065], ["C", 0.1667, 0.3333, 0.4065], ["C", 0.3333, 0.6667, 0.4065], ["C", 0.3333, 0.1667, 0.4065], ["C", 0.5, 0.5, 0.4065], ["C", 0.6667, 0.8333, 0.4065], ["C", 0.5, 1.0, 0.4065], ["C", 0.6667, 0.3333, 0.4065], ["C", 0.8333, 0.6667, 0.4065], ["C", 0.8333, 0.1667, 0.4065], ["Si", 1.0, 0.5, 0.3665], ["Si", 0.1667, 0.8333, 0.3665], ["Si", 0.0, 0.0, 0.3665], ["Si", 0.1667, 0.3333, 0.3665], ["Si", 0.3333, 0.6667, 0.3665], ["Si", 0.3333, 0.1667, 0.3665], ["Si", 0.5, 0.5, 0.3665], ["Si", 0.6667, 0.8333, 0.3665], ["Si", 0.5, 1.0, 0.3665], ["Si", 0.6667, 0.3333, 0.3665], ["Si", 0.8333, 0.6667, 0.3665], ["Si", 0.8333, 0.1667, 0.3665], ["C", 0.1667, 0.6667, 0.3531], ["C", 0.3333, 0.0, 0.3531], ["C", 0.1667, 0.1667, 0.3531], ["C", 0.3333, 0.5, 0.3531], ["C", 0.5, 0.8333, 0.3531], ["C", 0.5, 0.3333, 0.3531], ["C", 0.6667, 0.6667, 0.3531], ["C", 0.8333, 0.0, 0.3531], ["C", 0.6667, 0.1667, 0.3531], ["C", 0.8333, 0.5, 0.3531], ["C", 0.0, 0.8333, 0.3531], ["C", 0.0, 0.3333, 0.3531], ["H", 0.1667, 0.6667, 0.3305], ["H", 0.3333, 0.0, 0.3305], ["H", 0.1667, 0.1667, 0.3305], ["H", 0.3333, 0.5, 0.3305], ["H", 0.5, 0.8333, 0.3305], ["H", 0.5, 0.3333, 0.3305], ["H", 0.6667, 0.6667, 0.3305], ["H", 0.8333, 0.0, 0.3305], ["H", 0.6667, 0.1667, 0.3305], ["H", 0.8333, 0.5, 0.3305], ["H", 0.0, 0.8333, 0.3305], ["H", 0.0, 0.3333, 0.3305], ["Si", 0.0023, 0.5096, 0.9996], ["Si", 0.1712, 0.8368, 0.0008], ["Si", 0.002, 0.0004, 0.997], ["Si", 0.1696, 0.3427, 0.9949], ["Si", 0.3335, 0.6768, 0.0002], ["Si", 0.3353, 0.1743, 0.9999], ["Si", 0.5033, 0.5024, 0.9993], ["Si", 0.6662, 0.8326, 0.9992], ["Si", 0.5041, 0.0019, 0.0102], ["Si", 0.666, 0.3296, 0.9969], ["Si", 0.83, 0.6648, 0.9991], ["Si", 0.8351, 0.165, 0.9982], ["C", 0.1681, 0.671, 0.0144], ["C", 0.3366, 0.0057, 0.0141], ["C", 0.1661, 0.1707, 0.0112], ["C", 0.3355, 0.5059, 0.0115], ["C", 0.5029, 0.8347, 0.0148], ["C", 0.5026, 0.3357, 0.0129], ["C", 0.6674, 0.6686, 0.0133], ["C", 0.8354, 0.9998, 0.012], ["C", 0.6715, 0.1687, 0.0134], ["C", 0.8307, 0.499, 0.0125], ["C", 0.0009, 0.8341, 0.012], ["C", 0.0006, 0.337, 0.011], ["Si", 0.166, 0.6665, 0.0535], ["Si", 0.3329, 0.001, 0.0544], ["Si", 0.1661, 0.1681, 0.0519], ["Si", 0.3328, 0.5002, 0.052], ["Si", 0.5007, 0.8323, 0.0545], ["Si", 0.5009, 0.3344, 0.0526], ["Si", 0.6671, 0.6669, 0.0528], ["Si", 0.8346, 0.9998, 0.0523], ["Si", 0.6688, 0.1684, 0.0539], ["Si", 0.832, 0.4995, 0.0524], ["Si", 0.9993, 0.8329, 0.0524], ["Si", 0.0006, 0.3336, 0.0518], ["C", 0.1667, 0.5, 0.0664], ["C", 0.3333, 0.8333, 0.0664], ["C", 0.1667, 1.0, 0.0664], ["C", 0.3333, 0.3333, 0.0664], ["C", 0.5, 0.6667, 0.0664], ["C", 0.5, 0.1667, 0.0664], ["C", 0.6667, 0.5, 0.0664], ["C", 0.8333, 0.8333, 0.0664], ["C", 0.6667, 1.0, 0.0664], ["C", 0.8333, 0.3333, 0.0664], ["C", 0.0, 0.6667, 0.0664], ["C", 0.0, 0.1667, 0.0664], ["Si", 0.1667, 0.5, 0.1065], ["Si", 0.3333, 0.8333, 0.1065], ["Si", 0.1667, 1.0, 0.1065], ["Si", 0.3333, 0.3333, 0.1065], ["Si", 0.5, 0.6667, 0.1065], ["Si", 0.5, 0.1667, 0.1065], ["Si", 0.6667, 0.5, 0.1065], ["Si", 0.8333, 0.8333, 0.1065], ["Si", 0.6667, 1.0, 0.1065], ["Si", 0.8333, 0.3333, 0.1065], ["Si", 0.0, 0.6667, 0.1065], ["Si", 0.0, 0.1667, 0.1065], ["C", 0.1667, 0.6667, 0.1198], ["C", 0.3333, 0.0, 0.1198], ["C", 0.1667, 0.1667, 0.1198], ["C", 0.3333, 0.5, 0.1198], ["C", 0.5, 0.8333, 0.1198], ["C", 0.5, 0.3333, 0.1198], ["C", 0.6667, 0.6667, 0.1198], ["C", 0.8333, 0.0, 0.1198], ["C", 0.6667, 0.1667, 0.1198], ["C", 0.8333, 0.5, 0.1198], ["C", 0.0, 0.8333, 0.1198], ["C", 0.0, 0.3333, 0.1198], ["Si", 0.1667, 0.6667, 0.1597], ["Si", 0.3333, 0.0, 0.1597], ["Si", 0.1667, 0.1667, 0.1597], ["Si", 0.3333, 0.5, 0.1597], ["Si", 0.5, 0.8333, 0.1597], ["Si", 0.5, 0.3333, 0.1597], ["Si", 0.6667, 0.6667, 0.1597], ["Si", 0.8333, 0.0, 0.1597], ["Si", 0.6667, 0.1667, 0.1597], ["Si", 0.8333, 0.5, 0.1597], ["Si", 0.0, 0.8333, 0.1597], ["Si", 0.0, 0.3333, 0.1597], ["C", 1.0, 0.5, 0.1729], ["C", 0.1667, 0.8333, 0.1729], ["C", 0.0, 0.0, 0.1729], ["C", 0.1667, 0.3333, 0.1729], ["C", 0.3333, 0.6667, 0.1729], ["C", 0.3333, 0.1667, 0.1729], ["C", 0.5, 0.5, 0.1729], ["C", 0.6667, 0.8333, 0.1729], ["C", 0.5, 1.0, 0.1729], ["C", 0.6667, 0.3333, 0.1729], ["C", 0.8333, 0.6667, 0.1729], ["C", 0.8333, 0.1667, 0.1729], ["Si", 1.0, 0.5, 0.2129], ["Si", 0.1667, 0.8333, 0.2129], ["Si", 0.0, 0.0, 0.2129], ["Si", 0.1667, 0.3333, 0.2129], ["Si", 0.3333, 0.6667, 0.2129], ["Si", 0.3333, 0.1667, 0.2129], ["Si", 0.5, 0.5, 0.2129], ["Si", 0.6667, 0.8333, 0.2129], ["Si", 0.5, 1.0, 0.2129], ["Si", 0.6667, 0.3333, 0.2129], ["Si", 0.8333, 0.6667, 0.2129], ["Si", 0.8333, 0.1667, 0.2129], ["C", 0.1667, 0.6667, 0.2263], ["C", 0.3333, 0.0, 0.2263], ["C", 0.1667, 0.1667, 0.2263], ["C", 0.3333, 0.5, 0.2263], ["C", 0.5, 0.8333, 0.2263], ["C", 0.5, 0.3333, 0.2263], ["C", 0.6667, 0.6667, 0.2263], ["C", 0.8333, 0.0, 0.2263], ["C", 0.6667, 0.1667, 0.2263], ["C", 0.8333, 0.5, 0.2263], ["C", 0.0, 0.8333, 0.2263], ["C", 0.0, 0.3333, 0.2263], ["H", 0.1667, 0.6667, 0.2489], ["H", 0.3333, 0.0, 0.2489], ["H", 0.1667, 0.1667, 0.2489], ["H", 0.3333, 0.5, 0.2489], ["H", 0.5, 0.8333, 0.2489], ["H", 0.5, 0.3333, 0.2489], ["H", 0.6667, 0.6667, 0.2489], ["H", 0.8333, 0.0, 0.2489], ["H", 0.6667, 0.1667, 0.2489], ["H", 0.8333, 0.5, 0.2489], ["H", 0.0, 0.8333, 0.2489], ["H", 0.0, 0.3333, 0.2489], ["La", 0.1988, 0.1885, 0.9291], ["O", 0.7596, 0.1509, 0.7999], ["O", 0.9929, 0.9596, 0.8039], ["La", 0.0055, 0.9464, 0.857], ["O", 0.0198, 0.3755, 0.7371], ["La", 0.3327, 0.8368, 0.8834], ["La", 0.5068, 0.8361, 0.7223], ["O", 0.4848, 0.2921, 0.8141], ["O", 0.5112, 0.5001, 0.965], ["O", 0.1088, 0.7835, 0.8502], ["N", 0.2008, 0.1805, 0.8503], ["O", 0.1706, 0.0214, 0.6693], ["O", 0.6392, 0.6475, 0.787], ["La", 0.3244, 0.8373, 0.654], ["O", 0.5711, 0.8726, 0.8996], ["N", 0.1642, 0.4341, 0.6806], ["La", 0.9803, 0.3991, 0.7916], ["N", 0.515, 0.793, 0.6723], ["La", 0.0146, 0.7638, 0.9348], ["O", 0.174, 0.8577, 0.6142], ["La", 0.7951, 0.9623, 0.9292], ["O", 0.1826, 0.3685, 0.797], ["O", 0.1783, 0.1809, 0.7262], ["La", 0.1816, 0.3949, 0.8607], ["O", 0.0135, 0.5406, 0.9658], ["Hf", 0.6553, 0.491, 0.8062], ["O", 0.4139, 0.3918, 0.9047], ["O", 0.3818, 0.6402, 0.8389], ["O", 0.2336, 0.5727, 0.898], ["O", 0.2976, 0.8565, 0.7064], ["La", 0.0738, 0.637, 0.7162], ["La", 0.6958, 0.5732, 0.7333], ["O", 0.2871, 0.9907, 0.7866], ["O", 0.5068, 0.8609, 0.7805], ["O", 0.6732, 0.5562, 0.8477], ["O", 0.7993, 0.2947, 0.6623], ["N", 0.1758, 0.3583, 0.9585], ["O", 0.4806, 0.9921, 0.6123], ["La", 0.3787, 0.5788, 0.9361], ["La", 0.3207, 0.8203, 0.8163], ["O", 0.8201, 0.6601, 0.9644], ["La", 0.0315, 0.7739, 0.785], ["O", 0.7531, 0.8965, 0.7386], ["La", 0.5906, 0.7137, 0.8642], ["La", 0.9584, 0.3648, 0.9336], ["O", 0.3385, 0.1667, 0.9654], ["O", 0.6495, 0.3976, 0.7659], ["La", 0.4442, 0.2214, 0.8665], ["La", 0.3731, 0.5889, 0.7815], ["O", 0.9788, 0.4737, 0.6168], ["La", 0.3483, 0.216, 0.6385], ["Hf", 0.6384, 0.1633, 0.6368], ["N", 0.6559, 0.2979, 0.9613], ["La", 0.7937, 0.2541, 0.7111], ["N", 0.1575, 0.6445, 0.7809], ["La", 0.7533, 0.9244, 0.7898], ["La", 0.2241, 0.1737, 0.8006], ["La", 0.3894, 0.5471, 0.6572], ["La", 0.7299, 0.1266, 0.8551], ["Hf", 0.0293, 0.8686, 0.6437], ["O", 0.4135, 0.3446, 0.6756], ["O", 0.8853, 0.8396, 0.9017], ["O", 0.9018, 0.5445, 0.9114], ["O", 0.0596, 0.7035, 0.665], ["O", 0.0014, 0.9936, 0.9619], ["O", 0.8568, 0.798, 0.6704], ["O", 0.3453, 0.7171, 0.9669], ["N", 0.7839, 0.1114, 0.6164], ["N", 0.3208, 0.0223, 0.9087], ["La", 0.7324, 0.8972, 0.6477], ["O", 0.969, 0.377, 0.8445], ["O", 0.3446, 0.6721, 0.616], ["La", 0.888, 0.5344, 0.8617], ["O", 0.8499, 0.6854, 0.6155], ["O", 0.1995, 0.3338, 0.6147], ["O", 0.6377, 0.3202, 0.6141], ["O", 0.7607, 0.9166, 0.8429], ["La", 0.44, 0.0321, 0.9479], ["La", 0.9581, 0.9688, 0.7117], ["N", 0.8159, 0.485, 0.7059], ["O", 0.9532, 0.7566, 0.7384], ["O", 0.6902, 0.3024, 0.8776], ["O", 0.8266, 0.1533, 0.9636], ["N", 0.3857, 0.5585, 0.7321], ["O", 0.1991, 0.863, 0.967], ["O", 0.5014, 0.4896, 0.6157], ["O", 0.566, 0.1043, 0.7323], ["Hf", 0.1977, 0.3802, 0.7194], ["O", 0.8647, 0.0793, 0.6808], ["La", 0.8271, 0.5249, 0.655], ["La", 0.6499, 0.4546, 0.9318], ["La", 0.5466, 0.1345, 0.7819], ["N", 0.4718, 0.103, 0.6635], ["O", 0.6478, 0.8256, 0.9652], ["O", 0.8605, 0.5389, 0.8087], ["La", 0.0038, 0.2755, 0.6456], ["La", 0.3675, 0.1083, 0.7071], ["N", 0.4787, 0.0144, 0.8481], ["O", 0.98, 0.1858, 0.9038], ["N", 0.0014, 0.0072, 0.6178]]}, "definitions": "The barrier for holes is the channel's valence edge less the insulator's, and that for electrons is the insulator's conduction edge less the channel's. By our own rule, the glass's valence edge passes over one filled level for every 20 anions, which in oxides usually puts it 0.2 to 0.7 eV under the highest, and with nitrogen can put it further. Its conduction edge passes over up to as many empty levels that are spread over fewer than ten atoms.", "run_times": ["r²SCAN and HSE06 on the channel's crystal (8 atoms): 8 s on 16 vCPUs (Intel Xeon).", "melt, quench and vibrations of the glass with PET-MAD, 6 runs (94 atoms): 772 to 1,903 s each on 4 vCPUs (AMD EPYC, Intel Xeon).", "r²SCAN relaxation of the glass in the DFT code, 6 runs (94 atoms): 177 to 720 s each on 16 vCPUs (AMD EPYC, Intel Xeon).", "levels of the glass in the DFT code, once with HSE06 and twice with dielectric-dependent PBE0, 6 runs (94 atoms): 353 to 561 s each on 16 vCPUs (AMD EPYC, Intel Xeon).", "melt and quench of the insulator on the channel with PET-MAD, 10 runs (268 atoms): 958 to 1,598 s each on 16 vCPUs (AMD EPYC, Intel Xeon).", "r²SCAN relaxation of the stack in the DFT code, 10 runs (364 atoms): 292 to 1,184 s each on 16 vCPUs (AMD EPYC, Intel Xeon)."]}